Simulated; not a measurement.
{"formula": "ZrTi2Ni2Pd2As4", "space_group": "Pm", "property": "Seebeck coefficient against doping and temperature", "of": {"carriers": "electrons"}, "method": {"name": "Boltzmann equation at a constant relaxation time, on HSE06's bands with spin–orbit coupling, as our own script fitted them to its levels and r²SCAN's", "program": "The DFT code and BoltzTraP2 26.3.1", "known_error": "In our tests on five undoped semimetals at 300 K, it had the wrong sign in two, and missed the measured coefficients by 8 to 79 μV/K, while it gave another, Fe₂VAl, a false gap of about 1 eV. In later tests with the DFT code on ScAs and WSi₂, whose bands overlap by over 1 eV, it had the right signs, and missed their small coefficients by up to 7 μV/K. Our only test on a doped crystal whose bands overlap by over 0.1 eV in r²SCAN was Cu₃SbSe₄, which is really a semiconductor, and there it missed measured coefficients by up to 370 μV/K."}, "notes": ["BoltzTraP2 interpolated the bands from 638 k-points that symmetry leaves distinct, and misses further points near the edges by about 3 meV.", "Each mass is that of one parabolic band with as many electrons and the same conductivity or Seebeck coefficient. Those are of the electrons alone, and count the undoped crystal's own among them.", "The values without an axis are for grains of all orientations side by side. In so low a symmetry the axes are the conductivity's principal ones, which are found anew at each doping and temperature.", "While one sign of carrier conducts, the coefficient depends on how the relaxation time changes with energy, and not on its length. The second set of values has scattering in proportion to the density of states, which in doped crystals missed measurements by more, nearly always falling short, and sometimes had the wrong sign. Among undoped semimetals it had the measured sign in CoSi, NbP, NbAs, TaAs and ScAs, but on r²SCAN's bands not in Fe₂VAl.", "Doping only moves the Fermi level in the static crystal's bands, which is crude at 10²¹ per cm³. Phonon drag and polarons are left out, and whether the crystal can be so doped or so heated isn't calculated."], "caution": "Some of these results are doubtful; see the notes after them.", "structure": {"cell": {"a": 6.324, "b": 3.785, "c": 7.435, "beta": 91.25}, "sites": [["Zr", "1a", 0, 0, 0], ["Ti", "1b", 0.0734, 0.5, 0.3795], ["Ti", "1b", 0.5664, 0.5, 0.4919], ["Ni", "1a", 0.3916, 0, 0.2499], ["Ni", "1a", 0.9053, 0, 0.6272], ["Pd", "1b", 0.1763, 0.5, 0.7498], ["Pd", "1b", 0.6845, 0.5, 0.1147], ["As", "1a", 0.2956, 0, 0.5545], ["As", "1a", 0.7842, 0, 0.3284], ["As", "1b", 0.2924, 0.5, 0.0823], ["As", "1b", 0.764, 0.5, 0.7852]], "relaxed_in": "r²SCAN", "starting_structure": "a calculated one from the Open Quantum Materials Database"}, "values": {"seebeck_coefficient_microvolt_per_K": null}, "ground_state": {"method": "r²SCAN", "program": "dft", "energy_above_hull_meV_per_atom": 16, "magnetic_order": "none"}, "notes_on_the_results": {"notes": ["The fit to HSE06's levels misses by more than our check allows. So the figures are only a guide, and aren't counted as this crystal's values.", "The bands are r²SCAN's, corrected by a fit to HSE06's own levels at 66 k-points. Near the edges the fit misses a point that is left out of it by about 34 meV, on average.", "The bands have an overlap of 0.36 eV, against an overlap of 0.28 eV in r²SCAN with spin–orbit coupling. A narrow gap or an overlap can change much with the method, and these results with it. HSE06 was made self-consistent on a thin k-mesh, which can widen a narrow gap by about 0.05 eV.", "Within 0.3 eV of their bottom, the conduction bands have minima at a point near k = (0.1, 0, 0.4) (2 valleys). Here k is in the reciprocal axes of the conventional cell. Valleys with a barrier of under 15 meV between them count as one.", "If the real crystal has a gap, even HSE06 may leave it too narrow or closed, since the structure was relaxed without one, which can move the bonds that set it.", "The undoped crystal's own electrons and holes change the coefficient by 10 μV/K or more up to 10²¹ per cm³ at 300 K, up to 10²¹ at 600 K and up to 10²¹ at 900 K, and the second set's often at heavier doping and lower temperature too. Those values hang on the overlap, and on giving electrons and holes the same relaxation time.", "The undoped values hang on the overlap, and the coefficient above all on the assumption that electrons and holes have the same relaxation time. At 300, 600 and 900 K the two sets disagree even in its sign, so the bands alone don't settle it.", "The highest power factor is sought among the dopings of 10¹⁷ to 10²¹ per cm³ that give the coefficient the carriers' own sign, and leave the Fermi level within 0.5 eV of the overlap. At 300, 600 and 900 K it is still rising at one of those limits. At 300, 600 and 900 K its coefficient is under 100 μV/K in size, so the carriers' own conduction of heat would leave a poor thermoelectric."]}, "run_times": {"this_property": ["r²SCAN+SOC single point with band energies, 13 runs (11 atoms, 288 k-points): from 31 s (bands at 28 k-points) to 2.9 min (bands at 72 k-points) on 16 vCPUs, summing to 22 min.", "Gaussian-process model of a hybrid's correction to the bands, 5 runs: 2 to 3 s each on 4 vCPUs (AMD EPYC), summing to 12 s.", "HSE06+SOC single point with band energies, 5 runs (11 atoms, 30 k-points, light settings): from 3.3 min (bands at 9 k-points) to 6.7 min (bands at 12 k-points) on 16 vCPUs (Intel Xeon), summing to 25 min.", "BoltzTraP2, band interpolation and Boltzmann transport (11 atoms, 20 bands, 638 irreducible k-points): 24 s on 4 vCPUs (AMD EPYC).", "BoltzTraP2, band interpolation and search for valleys (11 atoms, 20 bands, 638 irreducible k-points): 15 s on 4 vCPUs (AMD EPYC).", "Together these used 12 vCPU-hours."]}}